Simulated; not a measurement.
{"formula": "Ra2NiN2", "space_group": "I4/mmm", "property": "orbital make-up of the electronic states", "method": {"name": "r²SCAN, with Löwdin's projections of the states", "program": "our DFT code", "known_error": "In our tests on 61 crystals, our DFT code and VASP agreed within 0.05 eV on a centre and 1 point on a share nine times in ten, but another choice of orbitals often changes a share by 10 to 60% of itself, and typically moves a centre by 0.1 eV, or by 0.3 for an early metal's d and 0.7 for a metal's p."}, "notes": ["Our DFT code projects the states on free atoms' orbitals, made orthogonal by Löwdin's method, and our own script averages over energy, so counts and shares are approximate.", "A shell's centre is the mean energy of the middle 80% of its filled states, over all its element's atoms, and its marks are the means around their 10% and 90% points. Its count includes its share of the bonds, so a formally empty shell has one too.", "What a shell has below the lowest energy that is counted, as in the 2s bands of N, O and F, is left out, so its count can be short.", "Energies are from the valence-band top, and states are counted down to −12 eV. A shell may have gaps between its marks, so its centre is a mean and needn't be a level. Weight in a distant band can pull a mark far out, and the centre too.", "The shares of the highest filled and the lowest empty state are means over any states that are degenerate with them. Those within 0.3 eV can differ, since a flatter band nearby can outweigh that state.", "The rest of the states lies in shells that aren't named, such as most elements' outer s, or in no orbital, as between the atoms. Most metals' empty p shells aren't projected on, so their neighbours' counts and shares take in part of that weight.", "The empty d shell of Ra is projected on for the shares, and not for the counts.", "The d shell of Ra is wide enough to take in part of the neighbours' states, so its weight in the filled states can be too high.", "The values leave out spin–orbit coupling.", "The remaining notes are on the crystal's structure and ground state.", "Nearly all the compounds of Ra from which the hull is built are copies of like elements' compounds, so a missing competing phase is likelier than usual.", "r²SCAN can choose the wrong magnetic order, or give one to a crystal that really has none."], "caution": "The crystal's structure or ground state is in some doubt; see the notes after the results.", "values": {"filled_shells": {"Ni 3d": {"electrons_per_atom": 8.4, "centre_eV": -1.96, "lower_mark_eV": -4.0, "upper_mark_eV": -0.5}, "N 2p": {"electrons_per_atom": 4.6, "centre_eV": -1.74, "lower_mark_eV": -4.1, "upper_mark_eV": -0.3}}, "shares_within_0.3_eV_of_the_valence_band_top_percent": {"N 2p": 53, "Ni 3d": 31, "Ra 6d": 11, "the rest": 5}, "shares_within_0.3_eV_of_the_conduction_band_bottom_percent": {"Ra 6d": 40, "Ni 3d": 31, "N 2p": 22, "the rest": 6}, "shares_of_the_highest_filled_state_percent": {"N 2p": 56, "Ni 3d": 31, "Ra 6d": 10, "the rest": 3}, "shares_of_the_lowest_empty_state_percent": {"Ra 6d": 85, "N 2p": 11, "the rest": 4}}, "structure": {"cell": {"a": 4.208, "c": 13.129}, "sites": [["Ra", "4e", 0, 0, 0.3544], ["Ni", "2a", 0, 0, 0], ["N", "4e", 0, 0, 0.1325]], "relaxed_in": "r²SCAN", "starting_structure": "a calculated one, made by putting other elements into a structure from the Materials Project or the Crystallography Open Database, with its cell estimated from like compounds, by learned potentials and a fit to DFT's volumes"}, "ground_state": {"method": "r²SCAN", "program": "our DFT code", "energy_above_hull_meV_per_atom": 0, "magnetic_order": "antiferromagnetic", "kind_of_order_is_decided_in_this_method": false}, "notes_on_the_results": {"notes": ["The remaining notes are on the crystal's structure and ground state.", "The magnetic order is undecided, since the states that were compared may fill their orbitals differently.", "Without a U, the gap in r²SCAN of a compound with moments on an open d shell can be several times too narrow."]}, "run_times": {"this_property": ["Our DFT code, r²SCAN single point with density of states, 2 runs (10 atoms, 108 k-points, 1,372-point k-mesh for the density of states, spin-polarised): 62 to 74 s each on 16 vCPUs (Intel Xeon).", "Of these, the runs added for the analysis of the shells (methods run: r²SCAN) used 17 vCPU-minutes.", "Of these, the runs added for the analysis of the band edges (methods run: r²SCAN) used 20 vCPU-minutes.", "A calculation may also rest on runs that weren't added for it."]}}